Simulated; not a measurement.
{"formula": "Bi2S3", "space_group": "C2/m", "property": "electronic permittivity and Born charges", "method": {"name": "HSE06 perturbation theory, with the ions held, on the structure from r²SCAN+rVV10", "program": "dft", "known_error": "In our tests of HSE06 on 19 crystals without moments, the electronic permittivity was typically 2% from the measured one, and at worst 35% too low."}, "notes": ["Those differ slightly, which adds to the error of any difference between the runs, and can by itself fail a check.", "The structure's stability wasn't tested in HSE06.", "The remaining notes are on the crystal's structure and ground state.", "The ground state's two gaps alone don't show whether spin–orbit coupling has inverted the bands.", "Without spin–orbit coupling, the gap in r²SCAN+rVV10 of a compound of Pb, Bi or Po can be far wider than the real one, as it is in PbTe and Bi₂Te₃.", "With spin–orbit coupling a gap in r²SCAN+rVV10 is usually too narrow, unless the bands are inverted, so it needn't be nearer the real one than the gap without."], "caution": "Some of these results are doubtful; see the notes after them.", "values": {"electronic_permittivity": null, "refractive_index": null, "principal_refractive_indices": null, "birefringence": null, "reflectance_below_the_gap": null, "electronic_polarisability_Å3_per_formula_unit": null, "electronic_permittivity_tensor": null, "born_charges_e": null}, "structure": {"cell": {"a": 17.387, "b": 4.026, "c": 11.217, "beta": 95.25}, "sites": [["Bi", "4i", 0.1507, 0, 0.467], ["Bi", "4i", 0.1637, 0, 0.0784], ["Bi", "4i", 0.4804, 0, 0.202], ["S", "2a", 0, 0, 0], ["S", "4i", 0.0321, 0, 0.6459], ["S", "4i", 0.2947, 0, 0.3913], ["S", "4i", 0.3234, 0, 0.0865], ["S", "4i", 0.3633, 0, 0.7447]], "relaxed_in": "r²SCAN+rVV10", "starting_structure": "a calculated one from the Alexandria database"}, "ground_state": {"method": "r²SCAN+rVV10", "program": "dft", "energy_above_hull_meV_per_atom": 32, "magnetic_order": "none"}, "notes_on_the_results": {"notes": ["The numbers that follow are only as calculated, and are too unsure to count as results. The response to a field didn't converge with the k-points of our usual mesh, and no finer one was run.", "Electronic permittivity ε∞, with the ions held: 11.25 along b, and from 9.70 to 11.20 in the plane of a and c, with a mean of 10.72. Well below the gap and above the vibrations, the mean gives a refractive index of 3.274, and the birefringence is 0.238.", "Born charges in e, as means over directions, with their range over an element's sites: Bi +5.04 to +5.73, S −4.57 to −2.65.", "Where the gap without exact exchange is narrow or closed, as it is here, HSE06's electronic permittivity can be far off.", "Spin–orbit coupling more than halves the gap in r²SCAN+rVV10, so these values, which leave it out, may be far off.", "The remaining notes are on the crystal's structure and ground state.", "The crystal lies 32 meV per atom above another structure of this formula, a measured one (COD 9003474) in space group Pnma."]}, "run_times": {"this_property": ["HSE06 single point (15 atoms, 24 k-points): 21 s on 16 vCPUs (AMD EPYC).", "HSE06 DFPT permittivity and Born charges with their ground state (15 atoms, 24 k-points): 28 min on 32 vCPUs (AMD EPYC).", "r²SCAN DFPT permittivity and Born charges with their ground state (15 atoms, 24 k-points): 1.8 min on 16 vCPUs (AMD EPYC).", "r²SCAN DFPT permittivity and Born charges with their ground state (15 atoms, 81 k-points, 384-point k-mesh for the density and further k-points of its own for the field's response): 2.5 min on 16 vCPUs (AMD EPYC).", "Together these used 16 vCPU-hours."]}}